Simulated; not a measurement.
{"formula": "Sr2BiNiO6", "space_group": "P2_1/c", "property": "band gap", "method": {"name": "HSE06, without phonons or spin–orbit coupling", "program": "dft", "known_error": "In our tests on 44 magnetic insulators of 3d metals, HSE06 missed the measured gap, mostly an edge of absorption, by 0.7 eV on average, and was usually too wide."}, "notes": ["The least direct gap is taken within one spin.", "Spin–orbit coupling, which is left out, may narrow or close this gap.", "In our tests on 266 insulators with bismuth, it took 0.45 eV off the gap in the median, and up to 1.7.", "HSE06's band edges were sought on its k-mesh, at points where the ground state's bands lie at or near their edges, and where its own levels pointed to a narrower gap. So a place that symmetry doesn't fix is usually taken from those bands, and is only rough.", "HSE06 can hold up moments and open a false gap in a compound that is really a metal, as many with one d electron or a mixed valence are.", "HSE06 with spin–orbit coupling isn't set up here for magnets.", "Coordinates of k are in the reciprocal axes of the conventional cell.", "The remaining notes are on the crystal's structure and ground state.", "r²SCAN+U can choose the wrong magnetic order, or give one to a crystal that really has none."], "caution": "The crystal's structure or ground state is in some doubt; see the notes after the results.", "structure": {"cell": {"a": 5.609, "b": 5.583, "c": 9.873, "beta": 123.05}, "sites": [["Sr", "4e", 0.2645, 0.0285, 0.7538], ["Bi", "2a", 0, 0, 0], ["Ni", "2d", 0.5, 0, 0.5], ["O", "4e", 0.1843, 0.0053, 0.2464], ["O", "4e", 0.2651, 0.7047, 0.0365], ["O", "4e", 0.3323, 0.2264, 0.0347]], "relaxed_in": "r²SCAN+U (U = 2.4 eV on Ni)", "starting_structure": "a calculated one from the Alexandria database"}, "values": {"band_gap_eV": 0.68, "gap_type": "indirect", "valence_top_at": "Γ", "conduction_bottom_at": "near k = (0.5, 0.48, 0)", "least_direct_gap_eV": 1.51, "least_direct_gap_at": "near k = (0.48, 0.44, 0)", "band_gap_with_spin_orbit_eV": null, "sizes_of_the_largest_moments_within_atomic_spheres_μB": {"Ni": 1.0}}, "ground_state": {"method": "r²SCAN+U", "program": "dft", "energy_above_hull_meV_per_atom": 57, "band_gap_eV": 0.0, "band_gap_with_spin_orbit_eV": 0.0, "magnetic_order": "ferromagnetic"}, "notes_on_the_results": {"notes": ["Both edges belong to the majority spin.", "The structure was relaxed as a metal's, since r²SCAN+U leaves it no gap.", "The remaining notes are on the crystal's structure and ground state.", "The gap depends on the magnetic order: on the k-points of the final runs in r²SCAN+U, an order with opposed spins at +6.9 meV per Ni has a gap of about 0.6 eV, where the given order has none.", "The crystal comes out as a metal with its U, which suits insulators: a U favours moments, and an order of charges or orbitals that would open a gap can be missed."]}, "run_times": {"this_property": ["HSE06 single point with band energies, 3 runs (20 atoms, 75 k-points, spin-polarised): from 1.7 min (bands at 9 k-points) to 2.1 min (bands at 12 k-points) on 16 vCPUs (AMD EPYC), summing to 5.8 min.", "HSE06 single point with band energies (20 atoms, 75 k-points, bands at 9 k-points, spin-polarised): 70 s on 32 vCPUs (AMD EPYC).", "PBEsol+U single point, 2 runs (20 atoms, 12 k-points, spin-polarised): 11 s each on 4 vCPUs (AMD EPYC).", "PBEsol+U search for the lowest filling of the orbitals (20 atoms, 12 k-points, spin-polarised, light settings): 2.2 min on 4 vCPUs (AMD EPYC).", "Together these used 2.3 vCPU-hours."]}}